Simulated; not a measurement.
{"formula": "Zr3Fe8Ga", "space_group": "R3m", "property": "magnetic moments under pressure", "method": {"name": "r²SCAN, from cells of slightly less and more volume with the shape and atoms relaxed, at 0 K", "program": "dft", "known_error": "In our tests of r²SCAN on three strongly magnetic metals, the net moment's fall with pressure was within 12% of the measured one in two of them, but three times too small in YFe₂, and in 29 crystals whose d ln m/d ln V was 1 or more, another meta-GGA found no magnetic order in half, and typically differed by a factor of two in the rest."}, "notes": ["The remaining notes are on the crystal's structure and ground state.", "r²SCAN puts the magnetic metals Cr, Fe and Co too low in energy beside many of their compounds, so one that has been made can seem unstable, most of all where that element is among its competing phases.", "r²SCAN can give a metal moments that are too large, or that the real one lacks, and can choose the wrong order."], "structure": {"cell": {"a": 4.955, "c": 24.247}, "sites": [["Zr", "3a", 0, 0, 0], ["Zr", "3a", 0, 0, 0.1279], ["Zr", "3a", 0, 0, 0.5075], ["Fe", "3a", 0, 0, 0.315], ["Fe", "3a", 0, 0, 0.8152], ["Fe", "9b", 0.1666, 0.8334, 0.398], ["Fe", "9b", 0.1675, 0.8325, 0.8993], ["Ga", "3a", 0, 0, 0.6304]], "relaxed_in": "r²SCAN", "starting_structure": "a calculated one from the Open Quantum Materials Database"}, "values": {"log_moment_slope_with_log_volume": 1.14, "hydrostatic_bulk_modulus_GPa": 137}, "ground_state": {"method": "r²SCAN", "program": "dft", "energy_above_hull_meV_per_atom": 57, "magnetic_order": "ferrimagnetic"}, "notes_on_the_results": {"notes": ["With 2% less and more volume (steps of 0.02 in ln V), and the shape and atoms relaxed, in the same magnetic order, the pressure changes by +2.86 and −2.62 GPa, which is a bulk modulus of 137 GPa. Each 1% of volume changes a by 0.34% and c by 0.33%.", "The integral of the spin density's size, which is 2.04 μB per atom, changes by −2.32% when squeezed and by +2.22% when stretched, so d ln m/d ln V is 1.14. The net moment changes by −0.234 and +0.236 μB per formula unit."]}, "run_times": {"this_property": ["r²SCAN relaxation in a fixed cell, 5 runs (12 atoms, 500 k-points, spin-polarised): from 27 s (2 steps) to 65 s (4 steps) on 16 vCPUs, summing to 3.5 min."]}}